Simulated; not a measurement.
{"formula": "Sr2Zn4InGa3", "space_group": "P-4m2", "property": "relaxed structure and formation energy", "method": {"name": "r²SCAN", "program": "dft", "known_error": "On alloys and other crystals with few anions or none in our tests, it missed measured formation enthalpies by 0.05 eV per atom and volumes by 1.5% on average. Its competing phases and elements may have used any of our builds. Put on one zero, their energies agreed within 0.13 meV per atom in nine of ten, but about one magnetic run in fifty ended in another state."}, "notes": ["A learned potential took the relaxation's first steps, and DFT finished it. No distortion of lower symmetry was looked for, except any that an order of spins or orbitals brings, so the crystal may be unstable against one.", "The hull is built from a list of measured and predicted phases of these elements, in the same method. Most of those were relaxed by a learned potential and then loosely by DFT, which in a few left the potential's cell as it was.", "The states at the Fermi level are averaged over about 0.1 eV.", "A label such as Zn1 counts that element's sites, in the structure's order.", "Our list of phases has no other structure of this formula, so none was compared."], "structure": {"cell": {"a": 4.38, "c": 10.951}, "sites": [["Sr", "2g", 0, 0.5, 0.2404], ["Zn", "1a", 0, 0, 0], ["Zn", "1b", 0.5, 0.5, 0], ["Zn", "2g", 0, 0.5, 0.6449], ["In", "1c", 0.5, 0.5, 0.5], ["Ga", "1d", 0, 0, 0.5], ["Ga", "2g", 0, 0.5, 0.874]], "relaxed_in": "r²SCAN", "before_relaxation": {"source": "a calculated one from the Alexandria database", "space_group": "P-4m2", "cell": {"a": 4.432, "c": 11.09}, "sites": [["Sr", "2g", 0, 0.5, 0.2396], ["Zn", "1a", 0, 0, 0], ["Zn", "1b", 0.5, 0.5, 0], ["Zn", "2g", 0, 0.5, 0.6458], ["In", "1c", 0.5, 0.5, 0.5], ["Ga", "1d", 0, 0, 0.5], ["Ga", "2g", 0, 0.5, 0.8745]]}}, "values": {"formation_energy_eV_per_atom": -0.397, "energy_above_hull_meV_per_atom": 25, "cohesive_energy_eV_per_atom": 2.44, "band_gap_eV": 0.0, "states_at_fermi_level_per_eV_per_atom": 0.36, "unenhanced_sommerfeld_coefficient_mJ_per_K2_per_mol_of_atoms": 0.84, "density_g_per_cm3": 6.01, "volume_Å3_per_atom": 21.01, "magnetic_order": "none", "dimensions_of_bonding": 3, "is_polar": false, "nearest_neighbours_Å": {"Zn–Ga": 2.51, "Zn–In": 2.7, "Sr–Ga": 3.34}, "neighbours": {"Sr": "6 Ga (4 at 3.34 and 2 at 3.59 Å), 8 Zn (4 at 3.34 and 4 at 3.42 Å) and 2 In at 3.59 Å", "Zn1 and Zn2": "4 Ga at 2.59 Å, 4 Zn at 3.10 Å and 4 Sr at 3.42 Å [distorted cuboctahedron]", "Zn3": "3 Ga (1 at 2.51 and 2 at 2.70 Å), 2 In at 2.70 Å and 4 Sr at 3.34 Å", "In": "4 Zn at 2.70 Å, 4 Ga at 3.10 Å and 4 Sr at 3.59 Å [distorted cuboctahedron]", "Ga1": "4 Zn at 2.70 Å, 4 In at 3.10 Å and 4 Sr at 3.59 Å [distorted cuboctahedron]", "Ga2": "5 Zn (1 at 2.51 and 4 at 2.59 Å) and 4 Sr at 3.34 Å"}, "lowest_mixture_of_other_formulas": [{"formula": "SrZn2Ga2", "space_group": "I4/mmm", "share_of_atoms": 0.617, "formation_energy_eV_per_atom": -0.419, "structure_is_by_analogy": true}, {"formula": "Sr4Zn51", "space_group": "R-3", "share_of_atoms": 0.157, "formation_energy_eV_per_atom": -0.219, "structure_is_from": "the Materials Project"}, {"formula": "SrIn2", "space_group": "P6_3/mmc", "share_of_atoms": 0.15, "formation_energy_eV_per_atom": -0.621, "structure_is_from": "the Materials Project"}, {"formula": "Sr2ZnGa7", "space_group": "P-4m2", "share_of_atoms": 0.076, "formation_energy_eV_per_atom": -0.468, "structure_is_from": "Alexandria"}], "energy_above_that_mixture_meV_per_atom": 25}, "notes_on_the_results": {"notes": ["The formation energy is relative to fcc Sr (ferromagnetic in r²SCAN, unlike the real metal; the moments lower that metal by about 8 meV per Sr atom), hcp Zn, tetragonal In and α-Ga.", "No lower state came from starting with parallel spins."]}, "run_times": {"relaxation_and_ground_state": ["The learned potential PET-MAD, first guess at the structure, which DFT may not use (10 atoms): 12 s on 4 vCPUs (AMD EPYC).", "r²SCAN single point, 5 runs (10 atoms): from 11 s (144 k-points, light settings) to 23 s (384 k-points) on 4 vCPUs (AMD EPYC), summing to 81 s.", "r²SCAN relaxation, 2 runs (10 atoms, 5 steps): 13 s (196 k-points) and 15 s (384 k-points) on 16 vCPUs (AMD EPYC).", "r²SCAN single point with band energies (10 atoms, 256 k-points, bands at 121 k-points): 16 s on 16 vCPUs (AMD EPYC).", "Together these used 18 vCPU-minutes."]}}